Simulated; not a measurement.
{"formula": "BaSnO3", "space_group": "Pm-3m", "property": "sound speeds, the Debye temperature, and rough estimates of the thermal conductivity", "method": {"name": "Christoffel's equation for sound, starting from the crystal as relaxed in PBEsol", "program": "dft", "run_in": "PBEsol", "by_quantity": ["Debye temperature, longitudinal speed of sound, transverse speed of sound: PBEsol, from the elastic constants"], "in_general": "The elastic constants, from strained cells in the ground state's own method, give the speeds and the Debye temperature. Cahill's model gives the conductivity of a glass, and Slack's formula a rough one for the crystal, with no scattering calculated and the anharmonicity guessed from Poisson's ratio. In our test on 51 measured crystals, with r²SCAN's elastic constants, Slack's was typically off by a factor of 2.6, either way. The ground state's own program gives the stresses. Our own scripts fit the elastic constants to them, and apply the published formulas."}, "structure": {"cell": {"a": 4.122}, "sites": [["Ba", "1a", 0, 0, 0], ["Sn", "1b", 0.5, 0.5, 0.5], ["O", "3c", 0, 0.5, 0.5]], "relaxed_in": "PBEsol", "starting_structure": "a measured one from the Crystallography Open Database"}, "values": {"longitudinal_sound_speed_of_a_polycrystal_in_km/s": 6.24, "shear_sound_speed_of_a_polycrystal_in_km/s": 3.66, "Debye_mean_of_the_sound_speeds_in_km/s": 4.06, "highest_sound_speed_in_any_direction_in_km/s": 6.28, "lowest_sound_speed_in_any_direction_in_km/s": 3.62, "acoustic_impedance_of_a_polycrystal_in_MRayl": 45.0, "Debye_temperature_from_the_elastic_constants_in_K": 502, "least_lattice_thermal_conductivity_at_300_K_by_Cahill's_model_in_W/(m_K)": 1.1, "lattice_thermal_conductivity_at_300_K_by_Slack's_formula_in_W/(m_K)": 32.9}, "notes_on_the_results": {"notes": ["Sound, from the elastic constants by the DFT code's PBEsol: in a polycrystal 6.24 km/s lengthwise and 3.66 in shear, from a bulk modulus of 151 GPa, a shear modulus of 96.7 GPa and a density of 7.21 g/cm³. Its acoustic impedance is 45.0 MRayl.", "The three waves' speeds in km/s are 6.28, 3.62 and 3.62 along a. Over all directions they range from 3.62 to 6.28.", "Debye temperature: 502 K, from a mean speed of 4.06 km/s, which is over the single crystal's directions and weights the slowest waves most.", "Cahill's model gives 1.10 W/(m K) at 300 K for the conductivity that its lattice would have as a glass, which is roughly the least that it could have.", "Slack's formula gives 33 W/(m K) at 300 K, for 5 atoms in the primitive cell and a Grüneisen parameter of 1.44, which is only guessed from Poisson's ratio, 0.24. No scattering of phonons was calculated."]}, "run_times": {"this_calculation": ["PBEsol relaxation in a fixed cell for the elastic constants, 2 runs (5 atoms, 686 k-points, 1 step): 5 to 13 s each on 4 vCPUs (Intel Xeon)."]}}